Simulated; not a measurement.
{"series": "Guests put into the same voids of amorphous Ta₄₀W₃₅Si₂₅, in which only the guest changes", "guest": "Y", "host": "amorphous Ta₄₀W₃₅Si₂₅", "what": "One extra Y atom, put in turn into each cell's roomiest void and the roomiest that lies 4.5 Å or more from that, and the lowest way that was found out of the place in which it comes to rest. That can be the site of a host atom, which it has pushed away. These are single hops, often uphill or with neighbours moving too, and not a path across the film.", "method": "Plane-wave PAW DFT in our DFT code, in neutral cells at the host's own lattice, with a Gaussian smearing of 0.1 eV and no vibrational terms. r²SCAN relaxed the atoms to about 0.025 eV/Å, and ran climbing-image elastic bands to 0.06, at the one k-point (¼, ¼, ¼) and without the program's default test that a top has only one unstable direction. Its energies are single points with a search for lower electronic states, on a shifted 2×2×2 mesh, with a smooth cutoff centred on 510 eV, and are extrapolated to no smearing. PBEsol and RPBE have the same structures, scaled to the host's volume in that functional, with no relaxation or search of their own, so a very low barrier can come out negative. They start from r²SCAN's state, or for a foreign guest from V to Ni afresh, with a moment on it.", "search": "The learned potential PET-MAD-S 1.6 let the guest fall, up to six times, to any lower state that it found within 2 Å or behind a barrier under 0.3 eV. It then pulled it in up to 16 directions until it rested in a well 2 Å or more away, and relaxed up to six of those paths. r²SCAN ran up to four of the lowest. From r²SCAN's start, another learned potential then made bands to up to 32 points around the guest, and r²SCAN ran up to three of the lowest. Where r²SCAN met a lower start, both searches proposed again from there, for up to six rounds in all. r²SCAN's lowest band from the last start that moves the guest 1.8 Å or more is given, with any that ends in a well preferred.", "definitions": "The solution energy is the cell's with the guest, less the host's and that of an atom of the guest's element. Where the host relaxed to a lower state once the guest was taken out, that state is the reference (host_settled_by_eV). The barrier is the path's top over its start, and the top over the element is the sum of those two. Any settling of the glass along the path counts in its top and end. An element's reference is its crystal, relaxed in each functional: hexagonal close-packed Y (μB an atom: 0.7 in r²SCAN, though the real metal is no magnet). A rate is (kT/h) exp(−barrier/kT), with that prefactor assumed, for a guest that is already at the start. It ignores the hop back, and so is no rate of diffusion. Neighbours lie within 0.45 Å of the sum of the two covalent radii. Charges and volumes are Bader's, and are null where the program warned of unstable basins at or beside the guest, and for Be, whose charges proved erratic. Moments are Hirshfeld's, and in a host that is otherwise no magnet a small one on the cell alone may be an artefact. atoms_near lists those within 3.6 Å of the guest, by their x, y and z from it in Å. band is at the one k-point, and gives each image's distance of the guest from its start in Å, and its energy in eV. Of the other bands, an unfinished one was usually stopped as too high, so its top is no saddle, and one to no well ends under 0.05 eV below its top. band's_warnings are the program's own codes. estimated_change_at_a_relaxed_volume_eV comes from the pressures and the bulk modulus, and isn't included in any value.", "lab_check": "This missed its check. It rests on three loose measurements of Cu's activation energy, with a mark of 25% on average. The last probably includes the energy of solution, and our mean top over the element is 58% under it. We found no value that we could use for amorphous Ta–N, Ta–Si–N, Ti–Si–N, W–N or a carbide. In 32 scored cases in metallic glasses the same barrier was on average 53% off, and too low in all. So these single hops' barriers and rates shouldn't be taken for those of long-range diffusion. No solution energy was checked.", "known_errors": "Sites differ, so in nitrides and carbides a case's mean solution energy has a standard error of about 0.24 eV (34% of its typical size), and its mean barrier one of 0.23 eV (18%). In other hosts those are 0.16 eV (26%) and 0.18 eV (16%). A missed path leaves a barrier too high, and a missed site leaves a solution energy too high and usually its barrier too low. A settling of the glass that no run exposed counts as binding, and leaves a solution energy too low. The later rounds of the search lowered the first round's top by over 0.1 eV in 161 of 791 voids. In 5% of hops the motion across the top is chiefly the host's, so the barrier of the guest's own step may differ. In 15 cases, a search twice as hard from another seed moved 90 solution energies by a mean of 0.24 eV (31% of their mean size): 22 down and 14 up by over 0.1 eV, and at worst by 2.0. It moved 88 barriers by a mean of 0.29 eV (22% of their mean size): 22 down and 24 up by over 0.1 eV, and at worst by 2.5. It moved those 15 cases' mean barriers by a mean of 0.16 eV (12% of their mean size). Going from the one k-point to the mesh moved 1309 barriers of voids and vacancies by a mean of 0.05 eV (5% of their mean size), and a 3×3×3 mesh then moved 16 voids' barriers by a mean of 0.02 eV (1% of their mean size). VASP's r²SCAN, on the same structures, differed from 23 barriers by a mean of 0.005 eV (0.5% of their mean size). The test of a top's order left 13 voids' barriers unchanged, 12 of them in metallic glasses. Three more, in trial cells of nitrides, gave no comparison, as the repeat found a lower start. No larger cell was tried.", "the_host": {"cells": "3 periodic cells with no surface, chosen from four or five for a low energy and no strong Bragg peak, though so small a cell can be partly ordered or demixed. Learned potentials quenched them from the melt (NEP89, under 1 GPa, at about 4 and 60 K/ps). The learned PET-MAD-S 1.6 annealed each briefly and kept whichever of 570 or more local disturbances, swaps of unlike atoms among them, lowered it, and r²SCAN relaxed it to about zero stress. Such a glass can still settle further, and a deposited film can be more porous, less pure or crystalline.", "atoms_in_a_cell": {"Si": 25, "Ta": 40, "W": 35}, "in_r²SCAN_without_spin": {"density_g_cm3": 14.7, "one_cell's_rough_bulk_modulus_GPa": 240, "states_at_the_Fermi_level_per_eV_and_atom": 0.52, "mean_Bader_charges_e": {"Si": -0.92, "Ta": 0.78, "W": -0.23}}}, "over_the_voids": {"solution_energy_eV": {"count": 6, "mean": {"r²SCAN": 2.33, "PBEsol": 2.1, "RPBE": 2.19}, "r²SCAN's_range": [0.6, 3.46], "r²SCAN's_standard_error": 0.41, "methods'_agreement_beyond_0.05_eV": {"on_each_member's_sign": {"agree": 6, "disagree": 0}, "on_each_pair's_order": {"agree": 14, "disagree": 1}}}, "barrier_eV": {"count": 5, "mean": {"r²SCAN": 2.48, "PBEsol": 2.45, "RPBE": 2.35}, "r²SCAN's_range": [0.95, 4.81], "r²SCAN's_standard_error": 0.74, "methods'_agreement_beyond_0.05_eV": {"on_each_member's_sign": {"agree": 5, "disagree": 0}, "on_each_pair's_order": {"agree": 10, "disagree": 0}}}, "top_over_the_element_eV": {"count": 5, "mean": {"r²SCAN": 5.16, "PBEsol": 4.88, "RPBE": 4.85}, "r²SCAN's_range": [4.17, 6.58], "r²SCAN's_standard_error": 0.51, "methods'_agreement_beyond_0.05_eV": {"on_each_member's_sign": {"agree": 5, "disagree": 0}, "on_each_pair's_order": {"agree": 9, "disagree": 0, "too_close_to_tell": 1}}}}, "voids": [{"cell": 1, "solution_energy_eV": {"r²SCAN": 2.79, "PBEsol": 2.54, "RPBE": 2.54}, "barrier_eV": {"r²SCAN": 1.67, "RPBE": 1.65}, "top_over_the_element_eV": {"r²SCAN": 4.45, "PBEsol": 4.16, "RPBE": 4.19}, "end_over_start_eV": {"r²SCAN": -0.71, "PBEsol": -0.64, "RPBE": -0.49}, "log10_of_the_hop's_rate_per_s": {"100 °C": {"r²SCAN": -9.6, "PBEsol": -9.0, "RPBE": -9.3, "spread": 0.6}, "400 °C": {"r²SCAN": 0.7, "PBEsol": 1.0, "RPBE": 0.8, "spread": 0.3}}, "in_r²SCAN": {"start's_distance_from_the_void_Å": 1.2, "at_the_start": {"neighbours": {"Si": {"count": 3, "shortest_Å": 2.61, "mean_Å": 2.79}, "Ta": {"count": 8, "shortest_Å": 2.78, "mean_Å": 3.32}, "W": {"count": 4, "shortest_Å": 2.81, "mean_Å": 2.98}}, "charge_e": 1.31, "volume_Å³": 13.4, "moment_μB": 0.0, "atoms_near": "Si 2.42 0.81 0.56; Ta -1.56 2.30 0.12; W -0.69 -0.65 -2.64; Si -0.28 -2.78 -0.53; W -2.38 -1.45 -0.63; Si -2.54 0.04 1.45; Ta 2.18 -1.87 0.73; W 1.28 0.15 2.73; Ta -0.56 -2.21 2.18; Ta 0.51 2.01 -2.37; W -0.99 1.35 2.77; Ta 2.70 -0.01 -2.10; Ta 0.94 2.89 1.61"}, "host_atoms_displaced_over_1_Å_at_the_start": {"Si": 1, "Ta": 2}, "rise_in_the_cell's_pressure_on_insertion_GPa": 3.64, "estimated_change_at_a_relaxed_volume_eV": {"solution_energy": -0.28, "barrier": -0.05}, "at_the_top": {"neighbours": {"Si": {"count": 3, "shortest_Å": 2.63, "mean_Å": 2.9}, "Ta": {"count": 7, "shortest_Å": 2.75, "mean_Å": 3.26}, "W": {"count": 4, "shortest_Å": 2.61, "mean_Å": 3.01}}, "charge_e": 1.13, "volume_Å³": 14.1, "moment_μB": 0.0, "atoms_near": "W -2.43 -0.46 -0.81; Si 2.20 1.39 0.37; Ta 2.29 -1.28 0.83; W -0.70 0.08 -2.72; Ta -1.41 2.49 -0.10; Ta -0.62 -1.77 2.33; Si -2.56 0.66 1.47; Si -1.50 -2.64 -0.29; W 1.24 0.73 2.71; Ta 1.13 -1.94 -2.38; Ta 0.64 2.57 -2.30; Ta 2.74 0.45 -2.16; W -1.02 2.10 2.71"}, "moving_most_across_the_top": "Si, 3.0 Å from the guest", "at_the_end": {"neighbours": {"Si": {"count": 5, "shortest_Å": 2.71, "mean_Å": 2.99}, "Ta": {"count": 6, "shortest_Å": 2.69, "mean_Å": 3.22}, "W": {"count": 6, "shortest_Å": 3.2, "mean_Å": 3.62}}, "charge_e": 1.36, "volume_Å³": 14.7, "moment_μB": 0.0}, "jump_Å": 2.8, "neighbours_left_behind": 7, "other_atoms_that_moved_over_1_Å": ["Si 1.9", "Ta 1.6", "Si 1.5", "Ta 1.4"], "band": [[0.0, 0.0], [0.3, 0.45], [0.6, 1.77], [1.1, 1.53], [1.8, 1.47], [2.8, 0.76], [2.8, 0.61], [2.8, -0.58], [2.8, -0.78]], "other_bands'_tops_eV": ["1.77"], "moved_with_spin": false, "rise_in_the_cell's_pressure_from_start_to_top_GPa": 0.31}}, {"cell": 1, "took_the_site_of_a_host_atom": "Ta", "doubts": ["Some of these results are doubtful; see the notes after them."], "solution_energy_eV": {"r²SCAN": 1.77, "PBEsol": 1.78, "RPBE": 1.67}, "barrier_eV": {"r²SCAN": 4.81, "PBEsol": 4.7, "RPBE": 4.48}, "top_over_the_element_eV": {"r²SCAN": 6.58, "PBEsol": 6.48, "RPBE": 6.15}, "end_over_start_eV": {"r²SCAN": 4.81, "PBEsol": 4.7, "RPBE": 4.48}, "log10_of_the_hop's_rate_per_s": {"100 °C": {"r²SCAN": -52.1, "PBEsol": -50.7, "RPBE": -47.6, "spread": 4.5}, "400 °C": {"r²SCAN": -22.9, "PBEsol": -22.1, "RPBE": -20.4, "spread": 2.5}}, "in_r²SCAN": {"start's_distance_from_the_void_Å": 1.9, "at_the_start": {"neighbours": {"Si": {"count": 6, "shortest_Å": 2.61, "mean_Å": 3.03}, "Ta": {"count": 6, "shortest_Å": 3.2, "mean_Å": 3.36}, "W": {"count": 5, "shortest_Å": 2.81, "mean_Å": 3.25}}, "charge_e": 1.48, "volume_Å³": 13.8, "moment_μB": 0.0, "atoms_near": "Si -1.77 1.38 1.34; Si 1.55 0.58 2.22; W 0.83 -2.50 -0.98; Si -0.10 1.01 -2.71; W 2.95 -0.34 0.16; W -1.18 -1.30 -2.62; Si -1.93 -2.45 -0.60; Ta -3.05 0.08 -0.98; Ta -1.58 2.63 -1.10; Ta 1.63 -1.99 2.09; Ta 1.93 -0.71 -2.60; Si -1.00 -2.29 2.22; Si 0.37 3.35 0.36; W -0.66 0.01 3.38; Ta 2.61 2.26 0.68; Ta 1.86 2.46 -1.79"}, "host_atoms_displaced_over_1_Å_at_the_start": {"Ta": 1}, "rise_in_the_cell's_pressure_on_insertion_GPa": 4.64, "estimated_change_at_a_relaxed_volume_eV": {"solution_energy": -0.45, "barrier": -0.37}, "at_the_top": {"neighbours": {"Si": {"count": 4, "shortest_Å": 2.74, "mean_Å": 2.87}, "Ta": {"count": 4, "shortest_Å": 2.92, "mean_Å": 3.38}, "W": {"count": 9, "shortest_Å": 2.87, "mean_Å": 3.36}}, "charge_e": 1.49, "volume_Å³": 14.0, "moment_μB": 0.0, "atoms_near": "Si -1.42 -1.15 -2.04; W 1.30 -0.89 -2.40; Si -1.00 2.71 -0.17; W -0.21 1.78 2.28; Si -1.11 -2.46 1.10; Ta 2.48 -0.25 1.53; Si 1.84 2.16 0.76; W -2.64 1.22 0.97; W -3.01 -1.25 -0.04; Ta 0.20 -3.06 -1.12; W -1.98 -0.94 2.72; W 3.21 1.00 -1.02; W 1.00 -2.60 2.20; W 2.77 -2.23 -0.47; Ta -2.42 1.51 -2.17"}, "moving_most_across_the_top": "Si, 2.9 Å from the guest", "at_the_end": {"neighbours": {"Si": {"count": 4, "shortest_Å": 2.74, "mean_Å": 2.87}, "Ta": {"count": 4, "shortest_Å": 2.92, "mean_Å": 3.38}, "W": {"count": 9, "shortest_Å": 2.87, "mean_Å": 3.36}}, "charge_e": 1.49, "volume_Å³": 14.0, "moment_μB": 0.0}, "jump_Å": 2.19, "neighbours_left_behind": 6, "other_atoms_that_moved_over_1_Å": ["Si 1.9"], "band": [[0.0, 0.0], [0.0, 0.04], [0.1, 0.1], [0.1, 0.41], [0.4, 0.7], [0.7, 1.89], [1.1, 3.21], [1.4, 3.88], [1.8, 4.45], [2.0, 4.79], [2.2, 4.86]], "band's_warnings": ["barrier_unreliable"], "proposed_paths_that_gave_no_band": 2, "moved_with_spin": false}, "notes_on_the_results": {"doubts": ["The end lies under 0.05 eV below the top, on the band or in the single points, so the guest may fall straight back."]}}, {"cell": 2, "took_the_site_of_a_host_atom": "Ta", "solution_energy_eV": {"r²SCAN": 2.6, "PBEsol": 2.3, "RPBE": 2.36}, "barrier_eV": {"r²SCAN": 3.59, "PBEsol": 3.55, "RPBE": 3.37}, "top_over_the_element_eV": {"r²SCAN": 6.18, "PBEsol": 5.85, "RPBE": 5.73}, "end_over_start_eV": {"r²SCAN": 3.09, "PBEsol": 3.08, "RPBE": 2.97}, "log10_of_the_hop's_rate_per_s": {"100 °C": {"r²SCAN": -35.6, "PBEsol": -35.1, "RPBE": -32.6, "spread": 3.0}, "400 °C": {"r²SCAN": -13.7, "PBEsol": -13.4, "RPBE": -12.1, "spread": 1.6}}, "in_r²SCAN": {"start's_distance_from_the_void_Å": 2.4, "at_the_start": {"neighbours": {"Si": {"count": 5, "shortest_Å": 2.67, "mean_Å": 2.79}, "Ta": {"count": 7, "shortest_Å": 3.05, "mean_Å": 3.55}, "W": {"count": 4, "shortest_Å": 2.78, "mean_Å": 3.14}}, "charge_e": 1.37, "volume_Å³": 13.8, "moment_μB": 0.0, "atoms_near": "Si 1.06 -2.17 1.13; Si 2.30 0.16 1.45; W -2.66 -0.81 0.09; Si 1.51 -1.36 -1.93; Si 0.27 1.19 -2.58; Si -2.17 1.45 1.32; W 2.75 0.60 -1.03; Ta -2.01 1.71 -1.52; Ta 0.47 1.92 2.42; W -1.22 -1.07 -2.74; Ta -1.65 -0.78 2.92; Ta 1.48 3.07 -1.05; Ta 0.05 -3.37 -1.20; W -1.24 -3.16 1.19"}, "host_atoms_displaced_over_1_Å_at_the_start": {"Si": 1, "Ta": 1}, "rise_in_the_cell's_pressure_on_insertion_GPa": 3.98, "estimated_change_at_a_relaxed_volume_eV": {"solution_energy": -0.33, "barrier": -0.28}, "at_the_top": {"neighbours": {"Si": {"count": 4, "shortest_Å": 2.67, "mean_Å": 2.8}, "Ta": {"count": 5, "shortest_Å": 2.65, "mean_Å": 3.31}, "W": {"count": 5, "shortest_Å": 2.76, "mean_Å": 3.26}}, "charge_e": 1.31, "volume_Å³": 14.1, "moment_μB": 0.0, "atoms_near": "Ta -1.00 -2.41 -0.44; Si -0.80 0.24 2.54; W 1.91 1.97 -0.28; Si -0.55 2.31 -1.42; Si 0.38 -1.35 -2.49; Si 1.30 1.41 2.15; Ta 2.85 -0.53 0.82; W -2.33 0.28 -1.90; W 2.47 0.02 -2.45; Ta 2.04 -2.72 -0.79; W -3.33 0.47 1.02; W -2.14 -1.92 2.08"}, "moving_most_across_the_top": "Si, 4.9 Å from the guest", "at_the_end": {"neighbours": {"Si": {"count": 4, "shortest_Å": 2.65, "mean_Å": 2.81}, "Ta": {"count": 5, "shortest_Å": 2.55, "mean_Å": 3.18}, "W": {"count": 6, "shortest_Å": 2.86, "mean_Å": 3.4}}, "charge_e": 1.3, "volume_Å³": 13.9, "moment_μB": 0.0}, "jump_Å": 2.04, "neighbours_left_behind": 7, "other_atoms_that_moved_over_1_Å": ["Si 2.4", "Si 1.6", "Si 1.4"], "band": [[0.0, 0.0], [0.2, 0.47], [0.1, 1.51], [0.1, 2.39], [0.2, 2.12], [0.7, 2.52], [1.6, 3.1], [1.9, 3.45], [2.0, 3.15], [2.0, 3.04]], "other_bands'_tops_eV": ["3.81", "4.44", "4.55 (unfinished)"], "moved_with_spin": false, "rise_in_the_cell's_pressure_from_start_to_top_GPa": 1.41}}, {"cell": 2, "solution_energy_eV": {"r²SCAN": 3.46, "PBEsol": 3.16, "RPBE": 3.25}, "barrier_eV": {"r²SCAN": 0.95, "PBEsol": 0.94, "RPBE": 0.94}, "top_over_the_element_eV": {"r²SCAN": 4.42, "PBEsol": 4.1, "RPBE": 4.19}, "end_over_start_eV": {"r²SCAN": 0.85, "PBEsol": 0.82, "RPBE": 0.87}, "log10_of_the_hop's_rate_per_s": {"100 °C": {"r²SCAN": 0.0, "PBEsol": 0.2, "RPBE": 0.1, "spread": 0.2}, "400 °C": {"r²SCAN": 6.0, "PBEsol": 6.1, "RPBE": 6.1, "spread": 0.1}}, "in_r²SCAN": {"start's_distance_from_the_void_Å": 1.0, "at_the_start": {"neighbours": {"Si": {"count": 4, "shortest_Å": 2.7, "mean_Å": 3.08}, "Ta": {"count": 8, "shortest_Å": 2.76, "mean_Å": 3.12}, "W": {"count": 2, "shortest_Å": 2.66, "mean_Å": 3.07}}, "charge_e": 1.13, "volume_Å³": 14.4, "moment_μB": 0.0}, "host_atoms_displaced_over_1_Å_at_the_start": {"Si": 1}, "rise_in_the_cell's_pressure_on_insertion_GPa": 3.89, "estimated_change_at_a_relaxed_volume_eV": {"solution_energy": -0.32, "barrier": -0.04}, "at_the_top": {"neighbours": {"Si": {"count": 3, "shortest_Å": 2.71, "mean_Å": 2.78}, "Ta": {"count": 8, "shortest_Å": 2.67, "mean_Å": 3.28}, "W": {"count": 3, "shortest_Å": 2.59, "mean_Å": 3.01}}, "charge_e": 1.13, "volume_Å³": 14.0, "moment_μB": 0.0, "atoms_near": "W -1.61 1.37 1.49; Ta 1.90 -0.56 -1.79; Si -0.29 -1.91 -1.90; Ta -0.13 -1.66 2.22; Si -1.26 2.26 -1.06; Si 2.31 -1.24 1.07; W 1.21 2.34 -1.37; Ta 1.08 1.12 2.70; Ta -0.72 0.51 -3.10; Ta -3.07 0.22 -1.24; W 3.33 0.93 0.31; Ta 1.11 -3.37 0.10"}, "moving_most_across_the_top": "the guest", "at_the_end": {"neighbours": {"Si": {"count": 4, "shortest_Å": 2.74, "mean_Å": 2.88}, "Ta": {"count": 7, "shortest_Å": 2.64, "mean_Å": 3.21}, "W": {"count": 3, "shortest_Å": 2.6, "mean_Å": 2.85}}, "charge_e": 1.04, "volume_Å³": 13.6, "moment_μB": 0.0}, "jump_Å": 2.1, "neighbours_left_behind": 6, "other_atoms_that_moved_over_1_Å": ["W 1.9", "Si 1.8", "Ta 1.1", "Si 1.0", "Si 1.0"], "band": [[0.0, 0.0], [0.4, 0.23], [0.7, 0.1], [0.8, 0.06], [0.8, 0.04], [1.7, 0.9], [2.1, 0.76]], "other_bands'_tops_eV": ["0.92", "1.28"], "moved_with_spin": false, "rise_in_the_cell's_pressure_from_start_to_top_GPa": 0.25}}, {"cell": 3, "took_the_site_of_a_host_atom": "Ta", "no_barrier": "The search confirmed no path to another well. That sets no bound on its barrier.", "solution_energy_eV": {"r²SCAN": 0.6, "PBEsol": 0.42, "RPBE": 0.64}, "in_r²SCAN": {"start's_distance_from_the_void_Å": 2.0, "at_the_start": {"neighbours": {"Si": {"count": 4, "shortest_Å": 2.82, "mean_Å": 3.02}, "Ta": {"count": 9, "shortest_Å": 3.04, "mean_Å": 3.43}, "W": {"count": 4, "shortest_Å": 3.05, "mean_Å": 3.28}}, "charge_e": 1.53, "volume_Å³": 14.6, "moment_μB": 0.0, "atoms_near": "Si 0.33 -1.44 -2.40; Si 0.81 2.53 -1.18; Si 0.30 -0.88 2.81; Ta -2.22 -0.27 -2.06; W -0.68 2.88 0.75; Ta 2.25 -1.85 1.37; Ta 1.45 1.44 2.50; Ta -2.85 -0.60 1.41; W 0.25 0.99 -3.12; W -1.35 1.21 2.75; Ta 2.68 0.36 -1.93; Ta -0.63 -2.98 1.34; Si 2.88 1.80 0.19; W -2.35 -2.51 -0.51"}, "host_atoms_displaced_over_1_Å_at_the_start": {"Si": 1, "Ta": 2}, "rise_in_the_cell's_pressure_on_insertion_GPa": 3.53, "estimated_change_at_a_relaxed_volume_eV": {"solution_energy": -0.27}}}, {"cell": 3, "solution_energy_eV": {"r²SCAN": 2.78, "PBEsol": 2.4, "RPBE": 2.69}, "barrier_eV": {"r²SCAN": 1.39, "PBEsol": 1.41, "RPBE": 1.31}, "top_over_the_element_eV": {"r²SCAN": 4.17, "PBEsol": 3.81, "RPBE": 3.99}, "end_over_start_eV": {"r²SCAN": 1.07, "PBEsol": 1.12, "RPBE": 1.0}, "log10_of_the_hop's_rate_per_s": {"100 °C": {"r²SCAN": -5.8, "PBEsol": -6.2, "RPBE": -4.7, "spread": 1.5}, "400 °C": {"r²SCAN": 2.8, "PBEsol": 2.6, "RPBE": 3.4, "spread": 0.8}}, "in_r²SCAN": {"start's_distance_from_the_void_Å": 0.6, "at_the_start": {"neighbours": {"Si": {"count": 4, "shortest_Å": 2.62, "mean_Å": 2.82}, "Ta": {"count": 7, "shortest_Å": 2.64, "mean_Å": 3.27}, "W": {"count": 5, "shortest_Å": 2.84, "mean_Å": 3.31}}, "charge_e": 1.18, "volume_Å³": 13.4, "moment_μB": 0.0, "atoms_near": "Si 1.35 -0.49 -2.19; Ta -1.46 -0.33 2.17; Si 1.14 -0.26 2.40; Ta -0.10 1.74 -2.22; Si 1.40 2.03 1.39; W -1.41 -0.97 -2.26; Ta 1.91 -2.14 0.55; W -1.08 2.60 0.81; Si -2.92 -1.22 -0.12; Ta -1.04 -3.00 -0.24; W 2.67 1.53 -1.17; Ta -3.16 1.21 -0.32"}, "host_atoms_displaced_over_1_Å_at_the_start": {"Si": 1}, "rise_in_the_cell's_pressure_on_insertion_GPa": 3.33, "estimated_change_at_a_relaxed_volume_eV": {"solution_energy": -0.24, "barrier": -0.06}, "at_the_top": {"neighbours": {"Si": {"count": 3, "shortest_Å": 2.53, "mean_Å": 2.64}, "Ta": {"count": 6, "shortest_Å": 2.87, "mean_Å": 3.21}, "W": {"count": 6, "shortest_Å": 3.07, "mean_Å": 3.36}}, "charge_e": 1.36, "volume_Å³": 13.7, "moment_μB": 0.0, "atoms_near": "Si 0.55 0.13 -2.46; Si 0.19 0.36 2.56; Si 0.66 2.46 1.16; Ta 1.06 -2.49 0.95; Ta -2.23 0.17 1.83; W -2.19 -0.39 -2.11; Ta -1.80 -2.49 -0.32; W 1.96 2.08 -1.26; Ta -0.85 2.27 -2.17; W 0.56 -2.60 -1.89; W 2.99 1.08 1.04; W -1.80 2.97 0.61; Ta 3.07 -0.42 -1.77"}, "moving_most_across_the_top": "the guest", "at_the_end": {"neighbours": {"Si": {"count": 4, "shortest_Å": 2.73, "mean_Å": 2.86}, "Ta": {"count": 8, "shortest_Å": 2.72, "mean_Å": 3.55}, "W": {"count": 5, "shortest_Å": 2.94, "mean_Å": 3.18}}, "charge_e": 1.43, "volume_Å³": 14.0, "moment_μB": 0.0}, "jump_Å": 2.34, "neighbours_left_behind": 6, "other_atoms_that_moved_over_1_Å": ["Ta 1.6", "Ta 1.1", "Ta 1.1", "W 1.1"], "band": [[0.0, 0.0], [0.1, 0.19], [0.4, 0.93], [0.9], [1.4, 1.37], [1.6, 1.1], [1.6, 0.82], [1.8, 0.73], [1.9, 1.15], [2.1, 1.25], [2.3, 1.21]], "band's_warnings": ["neb_end_point"], "other_bands'_tops_eV": ["4.44 (unfinished)"], "moved_with_spin": false, "rise_in_the_cell's_pressure_from_start_to_top_GPa": 0.41}}], "run_times": ["a search for paths on the learned potential PET-MAD-S 1.6 (101 atoms): 2,516 s on 16 vCPUs (Intel Xeon).", "r²SCAN relaxations and elastic bands in our DFT code, for a guest in a void, 10 runs (101 atoms): 15 to 141 s each on one H100.", "searches for saddles and their ends with a learned potential, and not DFT, 6 runs (101 atoms): 3 to 29 s each on one shared H100.", "searches for lower electronic states, and single points in r²SCAN, PBEsol and RPBE, in our DFT code, 7 runs (100 to 101 atoms): 45 to 140 s each on one H100.", "a search for paths on the learned potential PET-MAD-S 1.6, 2 runs (101 atoms): 494 to 821 s each on 4 vCPUs (AMD EPYC).", "r²SCAN relaxation of an element's crystal in our DFT code (2 atoms): 22 s on 8 vCPUs (AMD EPYC).", "PBEsol relaxation of an element's crystal in our DFT code (2 atoms): 14 s on 8 vCPUs (AMD EPYC).", "RPBE relaxation of an element's crystal in our DFT code (2 atoms): 13 s on 8 vCPUs (AMD EPYC).", "searches for lower electronic states, and single points in r²SCAN, PBEsol and RPBE, in our DFT code, 2 runs (100 atoms): 38 to 43 s each on one H200."]}